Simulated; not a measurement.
{"material": "amorphous Ta₀.₈Ca₀.₂O₁.₆N₀.₄ on GaN", "family": "amorphous insulators on GaN and silicon carbide", "design": {"channel": "GaN", "host": "Ta", "guest": "Ca", "share": 0.2, "nitrogen": 0.2}, "what": "one cell of amorphous Ta₀.₈Ca₀.₂O₁.₆N₀.₄", "formula": "Ca7Ta28N14O56", "method": "Quenched from the melt with the learned potential PET-MAD, which also gave the vibrations, and relaxed with its cell in r²SCAN (our DFT code). The gap with vibrations is from one snapshot, so its difference from the gap at rest is noisy. A gap is at Γ. It passes over one filled level for every 20 anions, and up to as many empty ones that are spread over fewer than ten atoms. The optical permittivity is from r²SCAN in VASP.", "check_against_measurements": {"summary": "Barriers for holes were compared with 18 photoemission values from three groups, mostly of simple oxides on GaN. A change of insulator within one group's values was 0.63 eV off, against 1.03 eV for predicting no change, but among the metal oxides alone it was hardly better than predicting no change. Barriers for electrons failed the same check (1.6 eV off, no better than no change), and oxynitrides, the interface's own dipole and the other properties are unchecked.", "properties": {"barrier for holes": {"bar": "missed, with an error in a change of 0.63 eV, where 0.5 was allowed and predicting no change gives 1.03", "least_change_taken_as_resolved": "0.65 eV"}}, "failed": {"barrier for electrons": "an error in a change of 1.63 eV, against a bar of 0.50 and 1.60 for predicting no change"}}, "known_limit": "Against 12 measured cases on GaN and SiC, ten of this method's conduction edges were within about 0.8 eV, as often high as low. MgO's was about 3 eV too low, and that of an oxide of Al and Ti 1.5 eV too high. So a change in the barrier for electrons between insulators was no better than predicting none.", "caveats": ["By our own rule, a cell is partly crystallised if its cations' strongest Bragg peak is over half a perfect crystal's. Glassy ones have 0.15 to 0.4 of it, and some lie between.", "The hybrid's gaps of these glasses can miss those of real films by about 2 eV either way. Silica's is 9.9 eV against a measured 8.9 (Afanas'ev and Stesmans, 2000), and MgO's barriers on GaN are 2.3 eV for holes and 0.1 for electrons, against a measured 1.2 and 2.8 (Supardan and colleagues, 2019)."], "quench_ps": 14.4, "partly_crystallised": false, "density_g_cm3": 6.754, "optical_permittivity_zz": 4.465, "gap_ev": {"r2scan": 2.967, "hse06": 3.789, "dielectric_dependent_pbe0": 4.333, "dielectric_dependent_pbe0_with_vibrations": 4.152}, "cations": {"Ca": {"anions_around": 6.429, "median_bond_angstrom": 2.418}, "Ta": {"anions_around": 5.607, "median_bond_angstrom": 1.992}}, "largest_force_left_ev_angstrom": 0.044, "structure_from_learned_potential": {"lattice_angstrom": [[11.735, 0.0, 0.0], [0.0, 11.735, 0.0], [0.0, 0.0, 11.735]], "sites_fractional": [["O", 0.074, 0.9495, 0.2693], ["O", 0.4263, 0.3582, 0.6029], ["O", 0.6396, 0.8208, 0.8433], ["O", 0.3634, 0.0214, 0.18], ["N", 0.0649, 0.6631, 0.7589], ["O", 0.2704, 0.5938, 0.6281], ["O", 0.6518, 0.3426, 0.6662], ["Ta", 0.7122, 0.8496, 0.6859], ["Ta", 0.5907, 0.346, 0.249], ["O", 0.5608, 0.6654, 0.3677], ["Ta", 0.7552, 0.0381, 0.4368], ["O", 0.6926, 0.5094, 0.5045], ["N", 0.4308, 0.8855, 0.4121], ["Ta", 0.3373, 0.1421, 0.8849], ["Ta", 0.1956, 0.5608, 0.4729], ["O", 0.0707, 0.2569, 0.3929], ["Ta", 0.8547, 0.0865, 0.6698], ["O", 0.632, 0.3045, 0.406], ["O", 0.3409, 0.6432, 0.4222], ["O", 0.3949, 0.6008, 0.2076], ["Ta", 0.0512, 0.1013, 0.327], ["Ta", 0.9611, 0.775, 0.8413], ["Ta", 0.5812, 0.8035, 0.9923], ["O", 0.6959, 0.3587, 0.9182], ["N", 0.5066, 0.7884, 0.1812], ["N", 0.8496, 0.7673, 0.7299], ["Ta", 0.3848, 0.765, 0.3103], ["O", 0.9287, 0.9233, 0.9055], ["O", 0.9226, 0.6493, 0.9362], ["N", 0.9165, 0.4075, 0.9574], ["Ca", 0.9103, 0.6258, 0.5898], ["O", 0.6488, 0.6649, 0.0433], ["O", 0.1856, 0.1255, 0.2181], ["O", 0.0643, 0.9878, 0.0612], ["Ta", 0.8522, 0.2613, 0.9123], ["N", 0.9772, 0.2408, 0.6602], ["Ca", 0.7625, 0.4967, 0.0617], ["N", 0.7918, 0.16, 0.0196], ["O", 0.1689, 0.5682, 0.3107], ["Ca", 0.5571, 0.978, 0.235], ["N", 0.1856, 0.0963, 0.7807], ["O", 0.0641, 0.4859, 0.5455], ["O", 0.7108, 0.8827, 0.3571], ["Ta", 0.2072, 0.9478, 0.156], ["Ta", 0.1125, 0.2538, 0.7606], ["Ta", 0.0306, 0.3257, 0.5289], ["Ca", 0.3116, 0.4516, 0.754], ["O", 0.1269, 0.869, 0.8441], ["O", 0.5864, 0.0664, 0.4487], ["O", 0.3513, 0.1983, 0.0323], ["Ta", 0.0645, 0.0154, 0.9054], ["O", 0.785, 0.1996, 0.7794], ["Ta", 0.1966, 0.0444, 0.615], ["Ta", 0.3026, 0.8688, 0.9004], ["O", 0.5782, 0.4754, 0.1472], ["O", 0.2357, 0.8306, 0.0418], ["O", 0.3566, 0.2073, 0.3637], ["O", 0.7197, 0.091, 0.2664], ["N", 0.349, 0.0941, 0.5758], ["O", 0.778, 0.1737, 0.5371], ["O", 0.2084, 0.8879, 0.6246], ["O", 0.1145, 0.708, 0.5189], ["Ta", 0.3396, 0.186, 0.2011], ["Ca", 0.6456, 0.0632, 0.9015], ["O", 0.2918, 0.3527, 0.1892], ["O", 0.2381, 0.0257, 0.9692], ["O", 0.8822, 0.7088, 0.4142], ["O", 0.511, 0.2191, 0.1945], ["O", 0.7316, 0.6453, 0.248], ["O", 0.9925, 0.0168, 0.7021], ["Ca", 0.0617, 0.771, 0.3403], ["Ta", 0.3181, 0.4777, 0.2807], ["N", 0.2453, 0.8221, 0.2582], ["O", 0.0075, 0.1824, 0.8909], ["O", 0.8788, 0.493, 0.73], ["O", 0.3048, 0.7543, 0.7834], ["O", 0.1092, 0.4168, 0.8053], ["O", 0.1187, 0.0608, 0.4766], ["Ta", 0.3284, 0.2724, 0.5164], ["O", 0.4059, 0.9902, 0.8493], ["N", 0.7476, 0.3373, 0.201], ["Ta", 0.7252, 0.3582, 0.5216], ["O", 0.4687, 0.4347, 0.3367], ["Ta", 0.1866, 0.7279, 0.675], ["O", 0.9632, 0.1813, 0.21], ["O", 0.5528, 0.9115, 0.6405], ["O", 0.6916, 0.7393, 0.558], ["O", 0.4877, 0.4569, 0.8236], ["O", 0.6175, 0.9468, 0.0479], ["Ta", 0.4731, 0.9865, 0.5262], ["Ta", 0.8083, 0.1895, 0.1782], ["Ta", 0.5724, 0.6393, 0.1992], ["Ta", 0.976, 0.5107, 0.846], ["O", 0.4297, 0.7845, 0.9553], ["Ca", 0.4961, 0.5397, 0.5024], ["O", 0.5032, 0.199, 0.8449], ["O", 0.7543, 0.995, 0.7661], ["N", 0.1886, 0.2702, 0.6075], ["O", 0.2792, 0.2823, 0.8276], ["O", 0.9086, 0.0539, 0.3858], ["Ta", 0.7257, 0.7296, 0.396], ["O", 0.8795, 0.3728, 0.4812], ["Ta", 0.5821, 0.3379, 0.8101], ["N", 0.7926, 0.9542, 0.5683], ["N", 0.2717, 0.418, 0.4415]]}, "structure_after_r2scan": {"lattice_angstrom": [[11.694, -0.157, 0.281], [-0.157, 11.54, -0.069], [0.281, -0.069, 11.74]], "sites_fractional": [["O", 0.0761, 0.9391, 0.278], ["O", 0.409, 0.3579, 0.6081], ["O", 0.6358, 0.8236, 0.8395], ["O", 0.3606, 0.0183, 0.1797], ["N", 0.0652, 0.6682, 0.7566], ["O", 0.2764, 0.5916, 0.6219], ["O", 0.6451, 0.3725, 0.6482], ["Ta", 0.7131, 0.8542, 0.6876], ["Ta", 0.5943, 0.3414, 0.2435], ["O", 0.5543, 0.6669, 0.3607], ["Ta", 0.7485, 0.9994, 0.4077], ["O", 0.6886, 0.5265, 0.4734], ["N", 0.4263, 0.8846, 0.4173], ["Ta", 0.3407, 0.1429, 0.885], ["Ta", 0.1904, 0.5449, 0.4815], ["O", 0.0279, 0.2419, 0.4236], ["Ta", 0.8458, 0.0991, 0.6668], ["O", 0.6402, 0.3058, 0.3997], ["O", 0.3391, 0.6315, 0.4125], ["O", 0.4, 0.5959, 0.1995], ["Ta", 0.0482, 0.1, 0.3283], ["Ta", 0.961, 0.7837, 0.8394], ["Ta", 0.5752, 0.8053, 0.9978], ["O", 0.705, 0.3704, 0.9124], ["N", 0.5113, 0.789, 0.177], ["N", 0.8572, 0.782, 0.7228], ["Ta", 0.3884, 0.7626, 0.3113], ["O", 0.9317, 0.9363, 0.9022], ["O", 0.9204, 0.6563, 0.9368], ["N", 0.9226, 0.408, 0.9577], ["Ca", 0.9232, 0.6242, 0.595], ["O", 0.6522, 0.6688, 0.0411], ["O", 0.1834, 0.1251, 0.2183], ["O", 0.0622, 0.9819, 0.0763], ["Ta", 0.8544, 0.2728, 0.8868], ["N", 0.9558, 0.2635, 0.7217], ["Ca", 0.7709, 0.5011, 0.06], ["N", 0.8017, 0.1626, 0.9987], ["O", 0.1654, 0.5539, 0.3175], ["Ca", 0.548, 0.9898, 0.2254], ["N", 0.1873, 0.0968, 0.7903], ["O", 0.0725, 0.4652, 0.5684], ["O", 0.7183, 0.8515, 0.3575], ["Ta", 0.2076, 0.94, 0.1618], ["Ta", 0.1221, 0.2568, 0.7812], ["Ta", 0.9897, 0.3167, 0.5611], ["Ca", 0.3232, 0.4714, 0.7736], ["O", 0.1266, 0.8716, 0.8493], ["O", 0.592, 0.0627, 0.4371], ["O", 0.3574, 0.1981, 0.0316], ["Ta", 0.0701, 0.0217, 0.9254], ["O", 0.742, 0.2075, 0.7707], ["Ta", 0.177, 0.0504, 0.6127], ["Ta", 0.3003, 0.8643, 0.9019], ["O", 0.5835, 0.4688, 0.1392], ["O", 0.2256, 0.8218, 0.0427], ["O", 0.353, 0.2034, 0.3647], ["O", 0.7301, 0.0772, 0.2496], ["N", 0.3431, 0.0975, 0.579], ["O", 0.823, 0.2253, 0.5466], ["O", 0.2005, 0.8898, 0.6244], ["O", 0.1127, 0.6972, 0.5202], ["Ta", 0.3395, 0.1864, 0.2038], ["Ca", 0.6421, 0.0674, 0.8933], ["O", 0.29, 0.3496, 0.1883], ["O", 0.2412, 0.0222, 0.9774], ["O", 0.8848, 0.6861, 0.4129], ["O", 0.515, 0.2083, 0.1929], ["O", 0.7329, 0.6232, 0.2452], ["O", 0.9986, 0.0464, 0.6525], ["Ca", 0.0674, 0.7542, 0.3411], ["Ta", 0.3168, 0.4766, 0.2813], ["N", 0.2502, 0.813, 0.2587], ["O", 0.02, 0.1853, 0.9099], ["O", 0.8827, 0.4974, 0.7396], ["O", 0.3046, 0.7475, 0.7826], ["O", 0.1248, 0.4307, 0.812], ["O", 0.1402, 0.0599, 0.4584], ["Ta", 0.3147, 0.2653, 0.5238], ["O", 0.406, 0.9887, 0.8481], ["N", 0.752, 0.3314, 0.1917], ["Ta", 0.7304, 0.3695, 0.5112], ["O", 0.472, 0.4324, 0.3306], ["Ta", 0.1916, 0.7301, 0.6708], ["O", 0.9655, 0.1797, 0.2094], ["O", 0.55, 0.9208, 0.64], ["O", 0.6932, 0.7399, 0.5648], ["O", 0.5009, 0.4556, 0.8278], ["O", 0.611, 0.9554, 0.0422], ["Ta", 0.4717, 0.9913, 0.5275], ["Ta", 0.8171, 0.1855, 0.159], ["Ta", 0.5748, 0.6337, 0.1955], ["Ta", 0.9839, 0.5174, 0.8479], ["O", 0.4262, 0.7811, 0.9549], ["Ca", 0.4793, 0.5299, 0.5005], ["O", 0.504, 0.2021, 0.8385], ["O", 0.773, 0.9957, 0.7737], ["N", 0.1619, 0.2508, 0.6117], ["O", 0.2838, 0.2893, 0.8315], ["O", 0.9053, 0.0353, 0.3826], ["Ta", 0.7277, 0.6827, 0.4063], ["O", 0.8832, 0.4308, 0.5017], ["Ta", 0.5963, 0.3384, 0.8036], ["N", 0.7718, 0.9812, 0.5672], ["N", 0.2731, 0.4079, 0.4389]]}, "run_times": ["r²SCAN and HSE06 on the channel's crystal in our DFT code (4 atoms): 11 s on 16 vCPUs (Intel Xeon).", "melt, quench and vibrations of the glass with PET-MAD, 6 runs (105 atoms): 1,223 to 2,577 s each on 4 vCPUs (AMD EPYC, Intel Xeon).", "r²SCAN relaxation of the glass in our DFT code, 6 runs (105 atoms): 438 to 1,226 s each on 16 vCPUs (Intel Xeon).", "levels of the glass in our DFT code, once with HSE06 and twice with dielectric-dependent PBE0, 6 runs (105 atoms): 366 to 1,167 s each on 16 vCPUs (Intel Xeon).", "melt and quench of the insulator on the channel with PET-MAD, 10 runs (281 atoms): 784 to 1,726 s each on 16 vCPUs (AMD EPYC, Intel Xeon).", "r²SCAN relaxation of the stack in our DFT code, 10 runs (371 atoms): 532 to 1,180 s each on 16 vCPUs (Intel Xeon)."]}